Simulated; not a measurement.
{"material": "amorphous SiO₂/largely crystalline HfO₂ with an oxide layer of Dy, at 10.9×10¹⁴ cations/cm²", "family": "thinner and thicker dipole layers between amorphous silica and largely crystalline hafnia", "design": {"dopant": "Dy", "codopant": null, "share": 50, "cations": 12}, "added_cations_1e14_per_cm2": {"Dy": 10.88}, "method": "Learned potentials made this structure. NEP89 quenched the two films, and PET-MAD relaxed them, and then, with every mass set to 25 u, melted the middle of the stack at 5000 K, held it at 3200 K for 4.5 ps, cooled it to 1400 K in 9 ps and then to 100 K, and relaxed it. r²SCAN in our DFT code at 500 eV (PAW, Γ point, dipole correction) then relaxed it for up to 12 steps, towards 0.12 eV/Å. Atoms tagged 0 stayed where the potentials put them, and those tagged 2 moved as one body. The undoped stacks' and crystalline oxides' values were calculated beforehand in our DFT code, with the same PAW files. A threshold shift is the vacuum step of a blank, which is the same stack with a layer of HfO₂, less this stack's. The learned potential is poor for open 4f shells, so it melted Y in place of Dy, and only the DFT relaxation tells the two apart. There Dy is trivalent, with its 4f electrons held in the core, so their levels are left out of the gap. The blank's layer has as many cations as this one. What HSE06 adds to the blank is taken from a blank with eight. No cell was tested for whether bonds still join the silica to the hafnia.", "check_against_measurements": "At this dose the method failed its check. With La, Al and Y, mean shifts from the blank were 0.37 V off, where predicting no shift gives 0.29, though the three came out in the measured order. From the stack with no layer, which wasn't the check's zero, they were 0.20 V off. The measured values were interpolated or scaled from other doses, and the other elements and quantities are unchecked at this one. Measured with Dy alone, in other stacks: about −0.25 V from a 1 nm cap, of which an unknown share reached the interface (Van Elshocht et al., Journal of Vacuum Science and Technology B 27, 209, 2009).", "limits": "There is no silicon channel, gate metal or fixed charge, and the layer was put at the interface by hand. The potentials have no explicit long-range electrostatics. PET-MAD's energies favour large dipoles more than r²SCAN's do, so it probably exaggerates differences between layers. The slab's free faces can set its gap. The melt's height is fixed by an assumed volume for each oxide, which the added thickness mostly repeats.", "note": "This is one small glass. Its step scatters from glass to glass by 0.6 to 1.2 V, depending on the layer, so only the mean of many is a prediction. A state's shares are as our DFT code divides it among the atoms, and another division would give other shares.", "caution": "Some of these results are doubtful; see the notes after them.", "zero_of_the_shifts": "The blank only adds HfO₂ to HfO₂, which should shift nothing, yet its vacuum step lies 0.41 ± 0.05 V from that of the stack with no layer, for an unknown cause. So the zero of these shifts is unsure by about that much, and those from the blank were mostly more negative than the measured ones.", "threshold_shift_of_all_cells_V": {"mean": -0.648, "standard_error": 0.07, "cells": 127, "mean_from_the_stack_with_no_layer": -0.243}, "r2SCAN": {"vacuum_step_hafnia_less_silica_eV": -0.976, "slab_gap_eV": 4.305, "highest_filled_state_shares": {"Si": 0.0, "O": 0.94, "Hf": 0.06, "Dy": 0.0}, "lowest_empty_state_shares": {"Si": 0.0, "O": 0.39, "Hf": 0.61, "Dy": 0.01}, "threshold_shift_V": -0.744, "largest_force_left_eV_per_angstrom": 0.119, "dopants": {"Dy": {"effective_coordination_number": 5.4, "oxygen_bond_angstrom": 2.27, "share_of_its_oxygens_on_Si": 0.51, "share_of_its_oxygens_on_Hf": 0.51}}, "Si_O_Si_bridges": 39, "oxygens_on_one_Si": 18, "O_O_bonds": 0}, "structure_from_the_learned_potentials": {"cell_angstrom": [10.5, 10.5, 31.0], "elements": "Si O O Si Si O O O O Si O O O Si O Si O Si O O O O Si O Si Si Si Si O O Si O O O Si Si Si Si O O O O Si O O O Si O O O O O O O O Si O O O O O O O O O Si O Si O Si O Si O O O Hf O O Hf O Hf Hf Hf O O Hf Hf O Hf O O O Hf O Hf O O O O O Hf Hf O O Hf O Hf O O O O O O Hf Hf O O Hf O O O O O Hf O Hf O O O Hf O Hf O O O Hf Hf O O Hf O O O O O Dy Dy O O O O Dy O O Dy O O Dy O Dy O O Dy O O O Dy O Dy O Dy Dy Dy O", "tags": "011110101110101011011100011100110011010010000101001111111101111000100001212211212121211222211211112122212211112111122122121122222212211212112121111111111111111111111111111111", "positions_angstrom": [[6.169, 8.598, 8.721], [2.686, 8.983, 10.79], [9.519, 3.172, 9.855], [1.152, 8.423, 11.05], [9.825, 4.915, 16.266], [3.147, 6.063, 6.961], [0.836, 4.537, 10.685], [7.966, 6.501, 6.218], [5.288, 8.264, 10.085], [7.725, 6.132, 11.848], [9.862, 3.064, 12.51], [3.481, 0.656, 8.381], [8.575, 4.162, 18.579], [1.668, 5.991, 7.652], [4.148, 7.302, 12.295], [1.436, 3.488, 6.352], [0.323, 9.147, 15.103], [1.308, 9.292, 13.873], [7.749, 8.847, 8.912], [2.234, 2.335, 11.909], [5.348, 1.056, 10.367], [1.338, 6.912, 11.581], [9.06, 3.06, 6.698], [9.16, 4.525, 7.342], [2.323, 1.757, 8.569], [9.898, 3.992, 11.205], [6.032, 3.794, 12.383], [1.828, 5.777, 10.556], [2.502, 4.258, 5.339], [5.231, 5.897, 5.561], [8.895, 7.899, 9.619], [6.121, 4.16, 13.953], [0.892, 1.212, 9.09], [1.892, 6.64, 9.131], [4.271, 8.626, 11.326], [10.175, 1.948, 16.895], [6.396, 6.218, 6.705], [3.623, 7.145, 13.824], [6.425, 4.864, 7.642], [9.197, 1.808, 7.731], [6.506, 5.06, 11.472], [5.918, 7.503, 7.561], [6.14, 3.351, 7.065], [2.119, 2.193, 7.016], [5.834, 2.175, 8.135], [3.018, 2.887, 9.513], [3.899, 4.96, 5.989], [3.195, 5.018, 10.934], [10.445, 3.09, 5.758], [4.702, 3.563, 6.316], [9.651, 1.534, 15.427], [1.806, 0.364, 13.824], [9.055, 5.295, 11.508], [7.562, 6.708, 13.3], [8.439, 4.549, 15.55], [3.141, 3.383, 11.061], [4.555, 3.2, 11.927], [9.203, 0.747, 10.365], [7.493, 2.953, 6.183], [6.942, 2.422, 12.363], [7.996, 7.43, 10.878], [10.364, 8.549, 10.034], [0.605, 9.206, 12.386], [9.209, 6.753, 8.549], [0.376, 6.528, 6.731], [5.028, 0.92, 8.8], [2.699, 5.842, 14.096], [9.854, 1.72, 9.214], [5.696, 10.062, 8.3], [9.309, 6.097, 7.101], [1.32, 4.409, 7.712], [2.03, 5.483, 15.549], [7.435, 10.196, 23.843], [7.565, 8.919, 19.816], [2.182, 2.461, 25.609], [5.686, 3.832, 24.133], [6.415, 3.593, 19.825], [7.546, 8.007, 15.896], [3.937, 6.416, 25.236], [0.755, 8.877, 19.801], [2.185, 3.831, 24.136], [0.672, 7.755, 17.951], [9.185, 9.082, 24.136], [0.342, 6.495, 19.56], [5.688, 5.27, 25.66], [5.619, 5.572, 19.355], [0.663, 7.577, 21.432], [7.434, 7.67, 23.652], [0.437, 6.417, 25.236], [0.432, 7.669, 23.652], [9.185, 7.712, 25.609], [5.882, 8.755, 21.884], [9.506, 5.032, 20.048], [5.687, 0.021, 25.659], [3.724, 4.744, 21.526], [4.176, 9.693, 20.153], [2.469, 6.389, 21.475], [6.902, 0.614, 15.304], [2.182, 7.711, 25.611], [6.218, 0.709, 18.452], [2.184, 9.081, 24.137], [7.437, 6.417, 25.235], [3.93, 7.669, 23.653], [4.502, 9.708, 16.545], [0.435, 1.168, 25.234], [0.435, 10.195, 23.846], [0.485, 2.642, 21.488], [5.488, 3.803, 22.127], [9.582, 8.964, 17.759], [9.275, 8.911, 21.87], [0.431, 2.419, 23.65], [2.744, 4.272, 16.316], [9.125, 3.546, 21.752], [7.436, 2.53, 18.442], [7.725, 7.62, 21.507], [9.185, 0.02, 25.659], [3.929, 2.419, 23.65], [5.399, 1.002, 16.561], [0.437, 4.946, 23.846], [2.186, 0.02, 25.66], [2.179, 3.549, 22.042], [5.683, 2.462, 25.605], [2.228, 8.874, 21.99], [3.993, 7.919, 21.286], [2.188, 5.269, 25.661], [3.936, 1.168, 25.234], [9.182, 2.462, 25.605], [3.936, 4.945, 23.846], [5.683, 7.712, 25.607], [9.186, 3.833, 24.134], [3.494, 1.452, 17.923], [7.436, 1.168, 25.232], [3.935, 10.195, 23.846], [5.213, 6.202, 21.35], [2.074, 6.74, 16.641], [5.685, 9.083, 24.135], [6.999, 2.602, 21.566], [7.431, 2.421, 23.649], [7.939, 1.282, 20.313], [6.069, 10.334, 20.285], [9.186, 5.271, 25.659], [0.707, 0.989, 20.517], [7.436, 4.948, 23.844], [4.304, 7.232, 19.292], [2.201, 9.097, 17.684], [7.912, 7.509, 17.901], [2.372, 10.481, 19.4], [8.642, 0.24, 13.122], [5.741, 1.125, 21.672], [0.615, 3.765, 19.855], [1.076, 1.335, 17.41], [9.445, 10.26, 19.661], [0.007, 3.564, 16.985], [0.472, 5.244, 15.164], [3.835, 1.15, 12.969], [5.999, 6.248, 17.494], [6.527, 2.787, 16.714], [4.102, 7.719, 17.129], [9.721, 6.259, 17.21], [7.74, 2.562, 14.595], [3.837, 4.418, 19.567], [4.732, 7.101, 14.979], [7.201, 0.478, 11.408], [7.542, 6.28, 19.894], [9.1, 1.396, 17.979], [2.675, 8.473, 14.09], [2.327, 3.319, 18.128], [4.856, 9.827, 12.243], [0.009, 1.084, 12.397], [9.396, 6.363, 21.677], [8.613, 9.743, 15.162], [2.505, 0.226, 16.133], [6.705, 6.054, 15.117], [4.062, 1.434, 15.059]]}, "structure_after_r2SCAN": {"cell_angstrom": [10.5, 10.5, 31.0], "elements": "Si O O Si Si O O O O Si O O O Si O Si O Si O O O O Si O Si Si Si Si O O Si O O O Si Si Si Si O O O O Si O O O Si O O O O O O O O Si O O O O O O O O O Si O Si O Si O Si O O O Hf O O Hf O Hf Hf Hf O O Hf Hf O Hf O O O Hf O Hf O O O O O Hf Hf O O Hf O Hf O O O O O O Hf Hf O O Hf O O O O O Hf O Hf O O O Hf O Hf O O O Hf Hf O O Hf O O O O O Dy Dy O O O O Dy O O Dy O O Dy O Dy O O Dy O O O Dy O Dy O Dy Dy Dy O", "tags": "011110101110101011011100011100110011010010000101001111111101111000100001212211212121211222211211112122212211112111122122121122222212211212112121111111111111111111111111111111", "positions_angstrom": [[6.169, 8.598, 8.721], [2.719, 8.989, 10.758], [9.568, 3.198, 9.817], [1.166, 8.459, 11.008], [9.954, 4.97, 16.015], [3.147, 6.063, 6.961], [0.892, 4.519, 10.755], [7.966, 6.501, 6.218], [5.292, 8.23, 10.038], [7.757, 6.126, 11.772], [9.739, 3.119, 12.494], [3.481, 0.656, 8.381], [8.725, 4.322, 18.313], [1.668, 5.991, 7.652], [4.222, 7.248, 12.163], [1.436, 3.488, 6.352], [0.46, 9.156, 15.03], [1.436, 9.274, 13.787], [7.749, 8.847, 8.912], [2.24, 2.37, 11.9], [5.293, 1.033, 10.382], [1.336, 6.953, 11.569], [9.06, 3.06, 6.698], [9.16, 4.525, 7.342], [2.323, 1.757, 8.569], [9.903, 4.015, 11.171], [6.058, 3.776, 12.26], [1.832, 5.801, 10.566], [2.502, 4.258, 5.339], [5.231, 5.897, 5.561], [8.904, 7.912, 9.605], [6.2, 4.154, 13.817], [0.892, 1.212, 9.09], [1.892, 6.64, 9.131], [4.3, 8.61, 11.271], [10.36, 2.015, 16.549], [6.396, 6.218, 6.705], [3.733, 7.097, 13.69], [6.425, 4.864, 7.642], [9.197, 1.808, 7.731], [6.588, 5.019, 11.348], [5.918, 7.503, 7.561], [6.14, 3.351, 7.065], [2.119, 2.193, 7.016], [5.834, 2.175, 8.135], [3.005, 2.91, 9.487], [3.899, 4.96, 5.989], [3.219, 5.064, 10.883], [10.445, 3.09, 5.758], [4.702, 3.563, 6.316], [9.986, 1.639, 15.012], [1.999, 0.323, 13.724], [9.123, 5.375, 11.375], [7.604, 6.667, 13.232], [8.577, 4.551, 15.324], [3.11, 3.435, 11.025], [4.562, 3.247, 11.827], [9.189, 0.765, 10.348], [7.493, 2.953, 6.183], [6.898, 2.354, 12.261], [7.987, 7.469, 10.859], [10.375, 8.563, 10.0], [0.648, 9.269, 12.337], [9.209, 6.753, 8.549], [0.376, 6.528, 6.731], [5.028, 0.92, 8.8], [2.859, 5.762, 13.913], [9.854, 1.72, 9.214], [5.696, 10.062, 8.3], [9.309, 6.097, 7.101], [1.32, 4.409, 7.712], [2.159, 5.468, 15.36], [7.577, 10.357, 23.561], [7.725, 9.044, 19.534], [2.324, 2.622, 25.326], [5.828, 3.993, 23.851], [6.554, 3.708, 19.534], [7.582, 8.018, 15.723], [4.079, 6.577, 24.954], [0.827, 9.005, 19.472], [2.327, 3.992, 23.854], [0.775, 7.87, 17.613], [9.327, 9.243, 23.854], [0.432, 6.634, 19.25], [5.83, 5.431, 25.377], [5.76, 5.654, 19.159], [0.8, 7.735, 21.138], [7.576, 7.831, 23.37], [0.579, 6.578, 24.954], [0.574, 7.83, 23.369], [9.327, 7.873, 25.327], [6.04, 8.89, 21.62], [9.645, 5.162, 19.815], [5.829, 0.182, 25.377], [3.841, 4.883, 21.284], [4.349, 9.823, 19.901], [2.583, 6.541, 21.207], [7.124, 0.684, 15.253], [2.324, 7.872, 25.329], [6.352, 0.892, 18.253], [2.326, 9.242, 23.855], [7.579, 6.578, 24.953], [4.072, 7.83, 23.37], [4.676, 9.8, 16.373], [0.577, 1.329, 24.952], [0.577, 10.356, 23.563], [0.61, 2.756, 21.225], [5.637, 3.949, 21.838], [9.648, 9.068, 17.424], [9.417, 9.072, 21.6], [0.573, 2.58, 23.367], [2.862, 4.259, 16.132], [9.272, 3.703, 21.49], [7.602, 2.677, 18.15], [7.884, 7.775, 21.253], [9.327, 0.181, 25.377], [4.071, 2.58, 23.368], [5.544, 1.116, 16.366], [0.579, 5.107, 23.564], [2.328, 0.18, 25.378], [2.297, 3.684, 21.762], [5.825, 2.623, 25.323], [2.355, 9.057, 21.66], [4.143, 8.056, 21.033], [2.33, 5.43, 25.379], [4.078, 1.329, 24.952], [9.324, 2.623, 25.323], [4.078, 5.106, 23.564], [5.825, 7.873, 25.325], [9.328, 3.994, 23.851], [3.607, 1.526, 17.729], [7.578, 1.33, 24.95], [4.077, 10.356, 23.564], [5.324, 6.332, 21.127], [2.207, 6.75, 16.425], [5.827, 9.244, 23.853], [7.153, 2.75, 21.285], [7.573, 2.582, 23.367], [8.155, 1.475, 20.013], [6.223, 10.458, 20.038], [9.328, 5.432, 25.377], [0.835, 1.123, 20.229], [7.578, 5.109, 23.561], [4.462, 7.355, 19.068], [2.364, 9.15, 17.438], [8.046, 7.54, 17.704], [2.491, 10.533, 19.195], [8.654, 0.234, 13.065], [5.946, 1.249, 21.43], [0.744, 3.895, 19.609], [1.187, 1.368, 17.188], [9.572, 10.417, 19.29], [0.146, 3.625, 16.745], [0.612, 5.272, 14.918], [3.973, 1.168, 12.749], [6.132, 6.294, 17.312], [6.628, 2.934, 16.466], [4.23, 7.807, 16.921], [9.847, 6.353, 16.897], [7.867, 2.59, 14.364], [3.962, 4.524, 19.338], [4.836, 7.089, 14.843], [7.271, 0.404, 11.352], [7.674, 6.376, 19.702], [9.169, 1.472, 17.51], [2.756, 8.393, 13.969], [2.441, 3.378, 17.969], [4.931, 9.761, 12.204], [0.071, 1.178, 12.645], [9.563, 6.518, 21.424], [8.71, 9.712, 15.109], [2.696, 0.316, 15.952], [6.762, 5.976, 15.033], [4.244, 1.491, 14.832]]}, "notes_on_the_results": {"known_limit": "Where our DFT code holds a lanthanide's 4f shell in the core, it uses pslibrary's PAW files with an added f projector. That projector was set by agreement with VASP, so a repeat in VASP isn't wholly independent. "}, "run_times": ["melt and quench of 2 cells with the learned potential PET-MAD, 64 runs (174 atoms): 2,479 to 5,408 s each on 4 vCPUs (AMD EPYC, Intel Xeon).", "r²SCAN relaxation in our DFT code, 127 runs (174 atoms): 151 to 1,354 s each on 16 vCPUs (AMD EPYC, Intel Xeon).", "HSE06 single point in our DFT code, 4 runs (174 atoms): 646 to 1,273 s each on 16 vCPUs (AMD EPYC, Intel Xeon)."]}